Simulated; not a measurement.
{"formula": "Ba6ZrS8", "space_group": "Fm-3m", "property": "surface energy and band edges", "of": {"face": "(3 1 1)", "terminations": ["S, with 3 Ba at 0.49 Å beneath it as cut", "S, with 2 S at 0.15 Å beneath it as cut"]}, "method": {"name": "r²SCAN+rVV10 on a slab", "program": "dft"}, "notes": ["The cut breaks 11.5 Ba–S (3.13 to 3.17 Å) and 0.8 Zr–S (2.63 Å) bonds per nm², for the two new faces together.", "The slab's two sides differ, so its energy and stress are their means, and any pair of numbers is in the order of the terminations.", "The slab is bare and stoichiometric. A learned potential (PET-OMat) chose its cut.", "The remaining notes are on the crystal's structure and ground state.", "The gap in r²SCAN+rVV10 is typically 20 to 30% too narrow, by our tests."], "caution": "Some of these results are doubtful; see the notes after them.", "values": {"mean_surface_energy_J_per_m2": null, "ionisation_energy_eV": null, "electron_affinity_eV": null}, "structure": {"cell": {"a": 12.519}, "sites": [["Ba", "24d", 0, 0.25, 0.25], ["Zr", "4a", 0, 0, 0], ["S", "8c", 0.25, 0.25, 0.25], ["S", "24e", 0.2103, 0, 0]], "relaxed_in": "r²SCAN+rVV10", "starting_structure": "a calculated one, made by putting other elements into a structure from the Materials Project or the Crystallography Open Database and relaxing it with the learned potential PET-OMat", "slab": {"atoms": 75, "thickness_A": 18.9, "surface_cell": {"a": 8.85, "b": 15.33, "gamma": 106.8}}}, "ground_state": {"method": "r²SCAN+rVV10", "program": "dft", "energy_above_hull_meV_per_atom": 46, "magnetic_order": "none"}, "notes_on_the_results": {"notes": ["As cut, the slab has an electric field inside, from a polar cut or from charge that passes between its sides, and it wasn't relaxed. Another termination of this face needn't have one. Such a field tilts a slab's levels, and makes its energy depend on its thickness. So its figures are unreliable, and none is given as a value."], "on_the_method": {"known_error": "None applies, since it gives no value."}}, "run_times": {"this_property": ["The learned potential PET-OMat, first guess at the structure, which DFT may not use (15 atoms): 9 s on 4 vCPUs (Intel Xeon).", "The learned potential PET-OMat, screening and relaxations of candidate slabs, 3 runs (at most 128 atoms): from 65 s (1 face) to 2.4 min (7 faces) on 16 vCPUs, summing to 5.2 min.", "r²SCAN+rVV10 single point, 15 runs: from 21 s (45 atoms, 9 k-points, cell with vacuum) to 7.5 min (75 atoms, 28 k-points, cell with vacuum) on 16 vCPUs, summing to 29 min.", "r²SCAN+rVV10 single point (30 atoms, 4 k-points, cell with vacuum): 64 s on 4 vCPUs (Intel Xeon).", "r²SCAN+rVV10 single point, 4 runs: from 22 s (15 atoms, 36 k-points) to 51 s (30 atoms, 9 k-points, cell with vacuum) on 4 vCPUs (Intel Xeon), summing to 2.1 min.", "r²SCAN+rVV10 relaxation in a fixed cell (30 atoms, 4 k-points, cell with vacuum, 5 steps): 46 s on 4 vCPUs (Intel Xeon 6975P-C).", "r²SCAN+rVV10 relaxation in a fixed cell, 5 runs (4 k-points, cell with vacuum): from 29 s (45 atoms, 6 steps) to 3.0 min (90 atoms, 6 steps) on 16 vCPUs, summing to 7.8 min.", "r²SCAN+rVV10 single point with band energies, 3 runs (bands at 10 k-points, cell with vacuum): from 35 s (45 atoms, 9 k-points) to 4.4 min (90 atoms, 4 k-points) on 16 vCPUs (Intel Xeon), summing to 8.0 min.", "r²SCAN+rVV10 single point with band energies, 2 runs (15 atoms, bands at 1 k-point): 10 s (3×3×3 k-mesh) and 11 s (16 k-points) on 4 vCPUs (Intel Xeon).", "HSE06 single point with band energies (15 atoms, 3×3×3 k-mesh, bands at 1 k-point): 16 s on 16 vCPUs (AMD EPYC 9R45).", "HSE06 single point, 3 runs (cell with vacuum): from 22 s (30 atoms, 4 k-points) to 98 s (60 atoms, 1 k-point) on 16 vCPUs, summing to 3.2 min.", "Together these used 15 vCPU-hours.", "These runs were for 5 cuts of its faces together."]}}